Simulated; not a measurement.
{"formula": "Cr2MoF8", "space_group": "C2/m", "property": "magnetocrystalline anisotropy and orbital moments", "method": {"name": "r²SCAN with spin–orbit coupling, by second variation with a local stand-in for r²SCAN's exchange–correlation kernel in the spins' response", "program": "dft", "known_error": "On 20 ferromagnetic metals in our tests, given their measured structures and orders, it had the measured easy direction for 15 and the anisotropy constant within a factor of two for 10, but another order can reverse its sign."}, "notes": ["The finest k-mesh has 2,592 points, with 86 empty bands and a smearing of 0.1 eV.", "The remaining notes are on the crystal's structure and ground state.", "r²SCAN+U can choose the wrong magnetic order, or give one to a crystal that really has none."], "caution": "The crystal's structure or ground state is in some doubt; see the notes after the results.", "values": {"anisotropy_constant_MJ_per_m3": null}, "structure": {"cell": {"a": 9.455, "b": 6.866, "c": 4.289, "beta": 91.69}, "sites": [["Cr", "4i", 0.3804, 0, 0.7473], ["Mo", "2a", 0, 0, 0], ["F", "4i", 0.1783, 0, 0.7389], ["F", "4i", 0.4091, 0, 0.2487], ["F", "8j", 0.1079, 0.2192, 0.2389]], "relaxed_in": "r²SCAN+U (U = 1 eV on Cr and 2.7 eV on Mo)", "starting_structure": "a calculated one from the Alexandria database"}, "ground_state": {"method": "r²SCAN+U", "program": "dft", "energy_above_hull_meV_per_atom": 96, "magnetic_order": "ferrimagnetic"}, "notes_on_the_results": {"notes": ["None of the figures below is given as a value, since it is an oxide or a halide that comes out as a metal, which is often false and then spoils the anisotropy.", "Spin–orbit coupling is added to the collinear state by second variation. In r²SCAN the spin moments within atomic spheres are Cr 2.74, Mo −1.69 μB. This calculation leaves out the U, so its moments and gap differ from the ground state's. The net spin moment gives μ₀M = 0.34 T. The magnetic atoms are taken to be those of Cr and Mo.", "The easiest direction comes out as [0.01 0 1]. Spins along b cost 0.52 meV per magnetic atom more, and along a, the hardest, 0.55. The barrier between the first two is K = 1.78 MJ/m³.", "Orbital moments within atomic spheres, in second variation, with the spins along [0.01 0 1] and then along b, and positive where parallel to the atom's spin: Cr −0.029 and −0.026; Mo −0.080 and −0.068 μB.", "In the calculated order, spins are parallel out to 3.15 Å, and opposed in all of the Cr–Mo pairs at 3.76 Å and in all at 3.79 Å. The real crystal's pattern can be another.", "The remaining notes are on the crystal's structure and ground state.", "The lowest calculated mixture of competing phases rests on the fitted energy of Mo, with which that metal's compounds are usually off by 0.1 eV for each of its atoms, and seldom by over 0.3. Alloys and other metal-rich compounds of Mo are left out in r²SCAN+U, and one of them might lower the mixture.", "The ground state's Fermi level lies about 0.8 eV above a gap of about 1.2 eV, with 1 electron between them for every 11 atoms, and about 0.6 eV below a gap of about 0.7 eV, with 1 hole between them for every 11 atoms.", "The crystal comes out as a metal with its U, which suits insulators: a U favours moments, and an order of charges or orbitals that would open a gap can be missed."]}, "run_times": {"this_property": ["r²SCAN single point with force-theorem magnetic anisotropy, 2 runs (11 atoms, 324 k-points, spin-polarised): 51 s and 2.5 min (2,592-point k-mesh for the non-self-consistent bands) on 16 vCPUs (AMD EPYC).", "pymatgen, Ewald sums of magnetic dipoles: 1 s on 4 vCPUs (Intel Xeon).", "Together these used 53 vCPU-minutes."]}}